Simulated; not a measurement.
{"formula": "Cu2HgSiSe3S", "space_group": "Cm", "property": "second-order optical susceptibility", "method": {"name": "r²SCAN perturbation theory to third order, for the electrons at low frequency with the ions held", "program": "The DFT code, with our own scripts for the figures over directions", "known_error": "The error of these figures isn't known, since our tests against measurement counted no such run."}, "notes": ["The response has local fields but no excitons, and keeps r²SCAN's own gap, which is about 0.4 eV on its k-mesh, though a mesh can miss the band edges.", "Copper's filled 3d levels lie too high in r²SCAN, which often makes the gap far too narrow, so the electrons' response may be several times too large.", "The values leave out spin–orbit coupling.", "The remaining notes are on the crystal's structure and ground state.", "r²SCAN puts Cu's and Ag's filled d levels too high, so such a compound's gap is typically 0.6 to 1.1 eV too narrow, and can close."], "caution": "Some of these results are doubtful; see the notes after them.", "values": {"powder_d_pm_per_V": null, "largest_d_with_pump_and_harmonic_polarised_alike_pm_per_V": null}, "structure": {"cell": {"a": 8.026, "b": 8.051, "c": 6.669, "beta": 126.51}, "sites": [["Cu", "4b", 0, 0.2351, 0], ["Hg", "2a", 0.501, 0, 0.4883], ["Si", "2a", 1.0006, 0, 0.4774], ["Se", "2a", 0.6435, 0, 0.2122], ["Se", "4b", 0.1289, 0.2204, 0.7511], ["S", "2a", 0.0912, 0, 0.2314]], "relaxed_in": "r²SCAN", "starting_structure": "a calculated one from the Open Quantum Materials Database"}, "ground_state": {"method": "r²SCAN", "program": "dft", "energy_above_hull_meV_per_atom": 11, "magnetic_order": "none"}, "notes_on_the_results": {"notes": ["This run failed a check, so its figures are only in these notes, as calculated, and aren't given as values. In r²SCAN the least direct gap is only 0.37 eV, under our limit of 0.7 eV, below which a response of third order depends strongly on the gap, and may not be converged.", "d = χ⁽²⁾/2 in pm/V, with x along a, y along b and z normal to both: d₃₂ = +191, d₁₁ = +62.9, d₁₃ = −34.3, d₁₂ = +30.6, d₃₃ = +3.82, d₃₁ = −1.24, and symmetry gives the rest.", "Kurtz and Perry's root mean square over orientations, as for a powder, is 129 pm/V. With the pump and its harmonic polarised alike, d reaches 222 pm/V, at θ = 55° from z and φ = 87° from x.", "The electrons' refractive index at low frequency is 3.124 for light polarised at θ = 21° from z and φ = 180° from x; 3.219 at θ = 69° from z and φ = 0° from x; 3.356 along b (x lies along a, and z is normal to a and b). Miller's ratio, the powder's d over the cube of the mean susceptibility of 9.46, is 0.153 pm/V. The run bounds its own numerical error at 0.39 pm/V in an entry of d."]}, "run_times": {"this_property": ["r²SCAN DFPT Raman tensors and χ⁽²⁾ with their ground state (8 atoms, 4×4×4 k-mesh, 448-point k-mesh for the density and further k-points of its own for the field's response): 39 min on 16 vCPUs (AMD EPYC)."]}}